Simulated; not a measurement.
{"formula": "La3NiGa5", "space_group": "P-62m", "property": "electric field gradients and quadrupole couplings", "method": {"name": "r²SCAN", "program": "our DFT code", "known_error": "In our tests on 74 crystals, 83 quadrupole couplings of various elements lay typically 10% from the measured ones, and within 25% four times in five, though small ones can be far off."}, "notes": ["The gradients are for atoms at rest. Vzz is the tensor's principal value of largest size. A coupling is the size of eQVzz/h, for the isotope's tabulated quadrupole moment Q (Stone, IAEA, INDC(NDS)-0833, 2021). A site's number counts its element's sites in the structure's order.", "The gradient at Ni is less sure than the known error says. In our repeats of gradients over 0.3 × 10²¹ V/m² that passed our other checks, our DFT code's and VASP's sizes differed by over a quarter at 17 of 48 sites of Ni and 12 of 44 of Ir, against 4% of all others."], "caution": "Some of these results are doubtful; see the notes after them.", "values": {"sites": {"La": {"Vzz_1e21_V_per_m2": -6.4, "asymmetry": 0.78, "isotope": "139La", "quadrupole_coupling_size_MHz": 31.9, "highest_NQR_line_MHz": 6.38}, "Ni": {"Vzz_1e21_V_per_m2": 2.75, "asymmetry": 0.0, "isotope": "61Ni", "quadrupole_coupling_size_MHz": 10.8, "highest_NQR_line_MHz": 5.39}, "Ga1": {"Vzz_1e21_V_per_m2": -11.1, "asymmetry": 0.0, "Vzz_axis": "along c", "isotope": "69Ga", "quadrupole_coupling_size_MHz": 45.8, "highest_NQR_line_MHz": 22.9}, "Ga2": {"Vzz_1e21_V_per_m2": -5.43, "asymmetry": 0.71, "Vzz_axis": "along c", "isotope": "69Ga", "quadrupole_coupling_size_MHz": 22.4, "highest_NQR_line_MHz": 12.1}}}, "structure": {"cell": {"a": 7.22, "c": 4.425}, "sites": [["La", "3f", 0.397, 0, 0], ["Ni", "1a", 0, 0, 0], ["Ga", "2d", "1/3", "2/3", 0.5], ["Ga", "3g", 0.7749, 0, 0.5]], "relaxed_in": "r²SCAN", "starting_structure": "a calculated one from the Open Quantum Materials Database"}, "ground_state": {"method": "r²SCAN", "program": "our DFT code", "energy_above_hull_meV_per_atom": 125, "magnetic_order": "none"}, "notes_on_the_results": {"notes": ["By Löwdin's projections, Ga1's p orbital along the axis of Vzz holds 0.89 electrons, and the two across it 0.67 each on average; Ga2's p orbital along the axis of Vzz holds 0.86 electrons, and the two across it 0.67 each on average. These counts move charge from anions to cations, so they compare only between sites with like neighbours, and to about 0.03 electron. In our tests such counts followed large changes of a gradient, but not always those of about 10%.", "At La and Ni, a coarser mesh of k-points may change the gradient by up to a quarter, or by 0.04 × 10²¹ V/m² where it is small."]}, "run_times": {"this_property": ["Our DFT code, r²SCAN single point with electric field gradients (9 atoms, 2,736 k-points): 33 s on 16 vCPUs (AMD EPYC).", "Our DFT code, r²SCAN single point with electric field gradients (9 atoms, 1,215 k-points): 87 s on 4 vCPUs (Intel Xeon).", "Our DFT code, r²SCAN single point (9 atoms, 539 k-points): 71 s on 4 vCPUs (Intel Xeon).", "Together these used 19 vCPU-minutes."]}}